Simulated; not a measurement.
{"series": "Hyperfine couplings: single H atoms in oxygen vacancies in amorphous In–Ga–Zn oxides with In:Ga = 3:1", "what_changes": "Zn's share of the cations, and the rate of cooling where the members' names differ in it", "about": "These values are gathered from the members' own records, and the series may have further members that aren't given here. A pair of members is compared in the methods that have both. The methods disagree on it if two put it in opposite orders, each by more than any stated margin, and it's otherwise too close to tell if one is within that margin. Signs are counted likewise. A percentage is null where the mean size is within the margin. Agreement between methods doesn't show that they're right.", "quantities": [{"quantity": "the mean over a film of the standard deviation of the whole ESR pattern at charge 0 (with one electron trapped on metals), in mT", "methods_and_checks": ["Plane-wave PAW DFT in VASP 6.6.1, with the potentials In_d, Ga_d_GW, Zn, O and H, at 450 eV, in a periodic amorphous cell of about 72 metal atoms, made self-consistent at the one k-point (¼, ¼, ¼). Each run begins with a rough one in PBEsol, which in a charged cell gives a BRMIX warning, as it starts from neutral atoms. Every run is a single point at a structure that r²SCAN relaxed in our DFT code, in a cell that a learned potential had quenched. A defect's structure is a minimum from a search about one site. It needn't be the lowest there, nor its charge the stable one. The cell has one defect for about 100 O, and a uniform background cancels any charge. Its O are matched to the perfect film's by the least movement, which also names any vacant site, and a distance from the defect is from the nearest of that site and its H. r²SCAN and LAK are meta-GGAs, and HSE06 is a screened hybrid. A hyperfine coupling, as ESR or ENDOR sees it, is between the cell's one unpaired electron and a nucleus, with the atoms at rest, scalar relativity and no spin–orbit coupling. It has an isotropic (Fermi contact) part and a dipolar one, and its principal values include both. The core's polarisation is included for O, and left out for the metals. The nuclear g-factors are 5.586 for ¹H, −0.758 for ¹⁷O, 1.231 for ¹¹⁵In, 1.344 for ⁶⁹Ga and 0.350 for ⁶⁷Zn, from PySCF's table. An atom's spin is that within its own sphere, so the atoms' spins add up to less than one, and H's small sphere holds only about 37% of a neutral H atom's. The spread is the share of the atoms over which the spin lies, by the participation ratio of their spins' sizes. The pattern's standard deviation is that in field of all the ESR lines together, resolved splittings included, from the couplings of all the cell's In, Ga and H, taken as those isotopes, over all directions, at a g of 2 and in a much greater field. It isn't one line's width, and where one nucleus gives most of it, ESR may see separate lines. In, Ga and Zn count as bonded to O within 2.65, 2.35 and 2.5 Å, and to H within 2.45, 2.2 and 2.25, and H to O within 1.3. Such a form is almost never the stable one, and many sites have none. Of about 2,100, 99% lay over the mean of the two neighbouring charges in HSE06, and a neutral H atom by 1.7 to 3.2 eV. In eight small radicals in r²SCAN, each element's largest principal values were on average within 3% of those of PySCF with all electrons. In another, whose spin lies in a p orbital of O, r²SCAN's isotropic part there was 50% too large, and HSE06's 4%. At a Zn with spin in its d shell, the core's term that is left out can exceed the isotropic coupling. In six defects' cells in r²SCAN, four k-points moved the largest isotropic coupling by at most 3%, though in three the gap closed, so a larger cell, which wasn't tried, might not hold the electron so. LAK's and HSE06's values are at r²SCAN's structure, and would differ at their own. No second code has repeated a film. Against the largest principal values at ten nuclei, of interstitial Zn in ZnSe, H in CaF₂, muonium in MgO and the radicals ZnH, GaO and InO, HSE06's median miss was 5%, with eight within 30%, which passes our bars of 15% and three quarters. r²SCAN's was 5%, and LAK's 6%. But the only Ga and In among them, in GaO and InO, were 46 and 68% too small in HSE06, 30 and 44% in r²SCAN, and 10 and 12% in LAK. We found no measured coupling of a vacancy, or in a film. Sites with no such form, which can be most of them, give no value. Two sites that lead to one form count once, and a quantity is over those that have it in all its methods. The methods share their atoms, so they can agree on a difference that is only the sample's scatter."], "members": [{"member": "In:Ga:Zn = 3:1:0, cooled at 10 K/ps", "note": "Over 6 values, with a standard error of about 96.5. In 3, the form is shallow in r²SCAN, and may ionise in a larger cell. In 1, the form lies over another that a wider search found at its site.", "r²SCAN": 322.3, "LAK": 337.9, "HSE06": 349.1}, {"member": "In:Ga:Zn = 3:1:1, cooled at 10 K/ps", "note": "Over 12 values, with a standard error of about 44.1. In 10, the form is shallow in r²SCAN, and may ionise in a larger cell. In 3, the form lies over another that a wider search found at its site. In 4, the form is a separate and much higher structure. In 1, the form relaxes to another structure in HSE06.", "r²SCAN": 303.5, "LAK": 317.6, "HSE06": 326.4}, {"member": "In:Ga:Zn = 3:1:2, cooled at 10 K/ps", "note": "Over 7 values, with a standard error of about 119.9. In 5, the form is shallow in r²SCAN, and may ionise in a larger cell. In 2, the form lies over another that a wider search found at its site.", "r²SCAN": 369.2, "LAK": 393.3, "HSE06": 400.5}], "agreement": {"margin": 169.6, "all methods": {"on_each_member's_sign": {"agree": 3, "disagree": 0}, "on_each_pair's_order": {"agree": 0, "disagree": 0, "too_close_to_tell": 3}}, "LAK against r²SCAN": {"on_each_member's_sign": {"agree": 3, "disagree": 0}, "on_each_pair's_order": {"agree": 0, "disagree": 0, "too_close_to_tell": 3}, "mean_difference": 17.9, "mean_absolute_difference_as_percent_of_the_mean_size": 5.4, "mean_absolute_difference_in_changes_between_members_as_percent_of_their_mean_size": null}, "HSE06 against r²SCAN": {"on_each_member's_sign": {"agree": 3, "disagree": 0}, "on_each_pair's_order": {"agree": 0, "disagree": 0, "too_close_to_tell": 3}, "mean_difference": 27.0, "mean_absolute_difference_as_percent_of_the_mean_size": 8.1, "mean_absolute_difference_in_changes_between_members_as_percent_of_their_mean_size": null}}}, {"quantity": "the mean over a film of ¹H's isotropic coupling at an H that isn't a hydroxyl's at charge 0 (with one electron trapped on metals), in MHz", "methods_and_checks": ["Plane-wave PAW DFT in VASP 6.6.1, with the potentials In_d, Ga_d_GW, Zn, O and H, at 450 eV, in a periodic amorphous cell of about 72 metal atoms, made self-consistent at the one k-point (¼, ¼, ¼). Each run begins with a rough one in PBEsol, which in a charged cell gives a BRMIX warning, as it starts from neutral atoms. Every run is a single point at a structure that r²SCAN relaxed in our DFT code, in a cell that a learned potential had quenched. A defect's structure is a minimum from a search about one site. It needn't be the lowest there, nor its charge the stable one. The cell has one defect for about 100 O, and a uniform background cancels any charge. Its O are matched to the perfect film's by the least movement, which also names any vacant site, and a distance from the defect is from the nearest of that site and its H. r²SCAN and LAK are meta-GGAs, and HSE06 is a screened hybrid. A hyperfine coupling, as ESR or ENDOR sees it, is between the cell's one unpaired electron and a nucleus, with the atoms at rest, scalar relativity and no spin–orbit coupling. It has an isotropic (Fermi contact) part and a dipolar one, and its principal values include both. The core's polarisation is included for O, and left out for the metals. The nuclear g-factors are 5.586 for ¹H, −0.758 for ¹⁷O, 1.231 for ¹¹⁵In, 1.344 for ⁶⁹Ga and 0.350 for ⁶⁷Zn, from PySCF's table. An atom's spin is that within its own sphere, so the atoms' spins add up to less than one, and H's small sphere holds only about 37% of a neutral H atom's. The spread is the share of the atoms over which the spin lies, by the participation ratio of their spins' sizes. The pattern's standard deviation is that in field of all the ESR lines together, resolved splittings included, from the couplings of all the cell's In, Ga and H, taken as those isotopes, over all directions, at a g of 2 and in a much greater field. It isn't one line's width, and where one nucleus gives most of it, ESR may see separate lines. In, Ga and Zn count as bonded to O within 2.65, 2.35 and 2.5 Å, and to H within 2.45, 2.2 and 2.25, and H to O within 1.3. Such a form is almost never the stable one, and many sites have none. Of about 2,100, 99% lay over the mean of the two neighbouring charges in HSE06, and a neutral H atom by 1.7 to 3.2 eV. In eight small radicals in r²SCAN, each element's largest principal values were on average within 3% of those of PySCF with all electrons. In another, whose spin lies in a p orbital of O, r²SCAN's isotropic part there was 50% too large, and HSE06's 4%. At a Zn with spin in its d shell, the core's term that is left out can exceed the isotropic coupling. In six defects' cells in r²SCAN, four k-points moved the largest isotropic coupling by at most 3%, though in three the gap closed, so a larger cell, which wasn't tried, might not hold the electron so. LAK's and HSE06's values are at r²SCAN's structure, and would differ at their own. No second code has repeated a film. Against the largest principal values at ten nuclei, of interstitial Zn in ZnSe, H in CaF₂, muonium in MgO and the radicals ZnH, GaO and InO, HSE06's median miss was 5%, with eight within 30%, which passes our bars of 15% and three quarters. r²SCAN's was 5%, and LAK's 6%. But the only Ga and In among them, in GaO and InO, were 46 and 68% too small in HSE06, 30 and 44% in r²SCAN, and 10 and 12% in LAK. We found no measured coupling of a vacancy, or in a film. Sites with no such form, which can be most of them, give no value. Two sites that lead to one form count once, and a quantity is over those that have it in all its methods. The methods share their atoms, so they can agree on a difference that is only the sample's scatter."], "members": [{"member": "In:Ga:Zn = 3:1:0, cooled at 10 K/ps", "note": "Over 6 values, with a standard error of about 12. In 3, the form is shallow in r²SCAN, and may ionise in a larger cell. In 1, the form lies over another that a wider search found at its site.", "r²SCAN": 32.0, "LAK": 28.0, "HSE06": 26.0}, {"member": "In:Ga:Zn = 3:1:1, cooled at 10 K/ps", "note": "Over 12 values, with a standard error of about 17. In 10, the form is shallow in r²SCAN, and may ionise in a larger cell. In 3, the form lies over another that a wider search found at its site. In 4, the form is a separate and much higher structure. In 1, the form relaxes to another structure in HSE06.", "r²SCAN": 92.0, "LAK": 85.0, "HSE06": 80.0}, {"member": "In:Ga:Zn = 3:1:2, cooled at 10 K/ps", "note": "Over 7 values, with a standard error of about 13. In 5, the form is shallow in r²SCAN, and may ionise in a larger cell. In 2, the form lies over another that a wider search found at its site.", "r²SCAN": 86.0, "LAK": 76.0, "HSE06": 74.0}], "agreement": {"margin": 23.0, "all methods": {"on_each_member's_sign": {"agree": 3, "disagree": 0}, "on_each_pair's_order": {"agree": 2, "disagree": 0, "too_close_to_tell": 1}}, "LAK against r²SCAN": {"on_each_member's_sign": {"agree": 3, "disagree": 0}, "on_each_pair's_order": {"agree": 2, "disagree": 0, "too_close_to_tell": 1}, "mean_difference": -7.0, "mean_absolute_difference_as_percent_of_the_mean_size": 10.0, "mean_absolute_difference_in_changes_between_members_as_percent_of_their_mean_size": 10.0}, "HSE06 against r²SCAN": {"on_each_member's_sign": {"agree": 3, "disagree": 0}, "on_each_pair's_order": {"agree": 2, "disagree": 0, "too_close_to_tell": 1}, "mean_difference": -10.0, "mean_absolute_difference_as_percent_of_the_mean_size": 14.3, "mean_absolute_difference_in_changes_between_members_as_percent_of_their_mean_size": 10.0}}}, {"quantity": "the mean over a film of ¹¹⁵In's isotropic coupling at the metal with the most spin at charge 0 (with one electron trapped on metals), in MHz", "methods_and_checks": ["Plane-wave PAW DFT in VASP 6.6.1, with the potentials In_d, Ga_d_GW, Zn, O and H, at 450 eV, in a periodic amorphous cell of about 72 metal atoms, made self-consistent at the one k-point (¼, ¼, ¼). Each run begins with a rough one in PBEsol, which in a charged cell gives a BRMIX warning, as it starts from neutral atoms. Every run is a single point at a structure that r²SCAN relaxed in our DFT code, in a cell that a learned potential had quenched. A defect's structure is a minimum from a search about one site. It needn't be the lowest there, nor its charge the stable one. The cell has one defect for about 100 O, and a uniform background cancels any charge. Its O are matched to the perfect film's by the least movement, which also names any vacant site, and a distance from the defect is from the nearest of that site and its H. r²SCAN and LAK are meta-GGAs, and HSE06 is a screened hybrid. A hyperfine coupling, as ESR or ENDOR sees it, is between the cell's one unpaired electron and a nucleus, with the atoms at rest, scalar relativity and no spin–orbit coupling. It has an isotropic (Fermi contact) part and a dipolar one, and its principal values include both. The core's polarisation is included for O, and left out for the metals. The nuclear g-factors are 5.586 for ¹H, −0.758 for ¹⁷O, 1.231 for ¹¹⁵In, 1.344 for ⁶⁹Ga and 0.350 for ⁶⁷Zn, from PySCF's table. An atom's spin is that within its own sphere, so the atoms' spins add up to less than one, and H's small sphere holds only about 37% of a neutral H atom's. The spread is the share of the atoms over which the spin lies, by the participation ratio of their spins' sizes. The pattern's standard deviation is that in field of all the ESR lines together, resolved splittings included, from the couplings of all the cell's In, Ga and H, taken as those isotopes, over all directions, at a g of 2 and in a much greater field. It isn't one line's width, and where one nucleus gives most of it, ESR may see separate lines. In, Ga and Zn count as bonded to O within 2.65, 2.35 and 2.5 Å, and to H within 2.45, 2.2 and 2.25, and H to O within 1.3. Such a form is almost never the stable one, and many sites have none. Of about 2,100, 99% lay over the mean of the two neighbouring charges in HSE06, and a neutral H atom by 1.7 to 3.2 eV. In eight small radicals in r²SCAN, each element's largest principal values were on average within 3% of those of PySCF with all electrons. In another, whose spin lies in a p orbital of O, r²SCAN's isotropic part there was 50% too large, and HSE06's 4%. At a Zn with spin in its d shell, the core's term that is left out can exceed the isotropic coupling. In six defects' cells in r²SCAN, four k-points moved the largest isotropic coupling by at most 3%, though in three the gap closed, so a larger cell, which wasn't tried, might not hold the electron so. LAK's and HSE06's values are at r²SCAN's structure, and would differ at their own. No second code has repeated a film. Against the largest principal values at ten nuclei, of interstitial Zn in ZnSe, H in CaF₂, muonium in MgO and the radicals ZnH, GaO and InO, HSE06's median miss was 5%, with eight within 30%, which passes our bars of 15% and three quarters. r²SCAN's was 5%, and LAK's 6%. But the only Ga and In among them, in GaO and InO, were 46 and 68% too small in HSE06, 30 and 44% in r²SCAN, and 10 and 12% in LAK. We found no measured coupling of a vacancy, or in a film. Sites with no such form, which can be most of them, give no value. Two sites that lead to one form count once, and a quantity is over those that have it in all its methods. The methods share their atoms, so they can agree on a difference that is only the sample's scatter."], "members": [{"member": "In:Ga:Zn = 3:1:0, cooled at 10 K/ps", "note": "Over 4 values, with a standard error of about 883. In 3, the form is shallow in r²SCAN, and may ionise in a larger cell. In 1, the form lies over another that a wider search found at its site.", "r²SCAN": 4149.0, "LAK": 4394.0, "HSE06": 4533.0}, {"member": "In:Ga:Zn = 3:1:1, cooled at 10 K/ps", "note": "Over 8 values, with a standard error of about 399. In 6, the form is shallow in r²SCAN, and may ionise in a larger cell. In 2, the form lies over another that a wider search found at its site. In 2, the form is a separate and much higher structure.", "r²SCAN": 3577.0, "LAK": 3772.0, "HSE06": 3865.0}, {"member": "In:Ga:Zn = 3:1:2, cooled at 10 K/ps", "note": "Over 4 values, with a standard error of about 1158. In 4, the form is shallow in r²SCAN, and may ionise in a larger cell. In 1, the form lies over another that a wider search found at its site.", "r²SCAN": 5496.0, "LAK": 5882.0, "HSE06": 5997.0}], "agreement": {"margin": 1638.0, "all methods": {"on_each_member's_sign": {"agree": 3, "disagree": 0}, "on_each_pair's_order": {"agree": 1, "disagree": 0, "too_close_to_tell": 2}}, "LAK against r²SCAN": {"on_each_member's_sign": {"agree": 3, "disagree": 0}, "on_each_pair's_order": {"agree": 1, "disagree": 0, "too_close_to_tell": 2}, "mean_difference": 275.0, "mean_absolute_difference_as_percent_of_the_mean_size": 6.2, "mean_absolute_difference_in_changes_between_members_as_percent_of_their_mean_size": null}, "HSE06 against r²SCAN": {"on_each_member's_sign": {"agree": 3, "disagree": 0}, "on_each_pair's_order": {"agree": 1, "disagree": 0, "too_close_to_tell": 2}, "mean_difference": 391.0, "mean_absolute_difference_as_percent_of_the_mean_size": 8.9, "mean_absolute_difference_in_changes_between_members_as_percent_of_their_mean_size": null}}}]}